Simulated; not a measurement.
{"formula": "Zr8Fe2Pd", "space_group": "C2/m", "property": "altermagnetism and spin splitting", "method": {"name": "r²SCAN", "program": "dft", "known_error": "Its classing of a given order agreed with a second analysis for all 137 antiferromagnets in our tests, so it is as sure as the calculated order and structure."}, "notes": ["In the calculated order, spins are opposed in all of the Fe–Fe pairs at 4.14 Å and in none at 4.66 Å. The real crystal's pattern can be another.", "The remaining notes are on the crystal's structure and ground state.", "r²SCAN puts the magnetic metals Cr, Fe and Co too low in energy beside many of their compounds, so one that has been made can seem unstable, most of all where that element is among its competing phases.", "r²SCAN can give a metal moments that are too large, or that the real one lacks, and can choose the wrong order."], "structure": {"cell": {"a": 16.74, "b": 4.655, "c": 6.065, "beta": 110.62}, "sites": [["Zr", "4i", 0.0953, 0, 0.4862], ["Zr", "4i", 0.1798, 0, 0.0167], ["Zr", "4i", 0.2995, 0, 0.6539], ["Zr", "4i", 0.4691, 0, 0.2286], ["Fe", "4i", 0.3348, 0, 0.2607], ["Pd", "2a", 0, 0, 0]], "relaxed_in": "r²SCAN", "starting_structure": "a calculated one from the Alexandria database"}, "values": {"is_altermagnet": false, "largest_spin_moment_within_a_sphere_μB": 0.99}, "ground_state": {"method": "r²SCAN", "program": "dft", "energy_above_hull_meV_per_atom": 124, "magnetic_order": "antiferromagnetic"}, "notes_on_the_results": {"notes": ["It isn't an altermagnet, since a translation takes one spin's atoms to the other's, which makes the two spins' bands the same at every k-point. None of the orders that were searched is one."]}}